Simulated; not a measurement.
{"formula": "Nd2NiMnO6", "space_group": "P2_1/c", "property": "magnetic ground state among collinear orders", "method": {"name": "r²SCAN+U (U = 2.4 eV on Ni and 1.7 eV on Mn)", "program": "our DFT code", "known_error": "On oxides and halides with a U in our tests, it told rightly whether a magnet has a net moment or is an antiferromagnet in 158 of 184, missed measured ordered moments by 0.3 μB on average, and gave an order to 10 of 11 that really have none. Its competing phases and elements may have used one too. Put on one zero, their energies agreed within 0.13 meV per atom in nine of ten, but about one magnetic run in fifty ended in another state."}, "notes": ["The moments are spins alone, and a site's is that within a sphere whose radius is about 0.4 of its atom's shortest bond.", "Nd is calculated as trivalent, with its 4f electrons held in the core, so their moment and levels are left out. Its PAW file is pslibrary's, regenerated with an added f projector that was set by agreement with VASP.", "In our tests on oxides, the gap in r²SCAN with a U missed measured ones by 0.5 eV on average, and was about as often too wide as too narrow."], "caution": "Some of these results are doubtful; see the notes after them.", "structure": {"cell": {"a": 5.414, "b": 5.501, "c": 9.401, "beta": 125.2}, "sites": [["Nd", "4e", 0.2392, 0.0467, 0.7495], ["Ni", "2a", 0, 0, 0], ["Mn", "2d", 0.5, 0, 0.5], ["O", "4e", 0.1792, 0.2037, 0.4586], ["O", "4e", 0.2549, 0.7202, 0.457], ["O", "4e", 0.3373, 0.0168, 0.2586]], "relaxed_in": "r²SCAN+U (U = 2.4 eV on Ni and 1.7 eV on Mn)", "starting_structure": "a calculated one from the Materials Project"}, "values": {"magnetic_order_without_4f_moments": "ferromagnetic", "kind_of_order_is_decided_in_this_method": true, "net_moment_without_4f_moments_μB_per_formula_unit": 5.0, "magnetisation_without_4f_moments_T": 0.51, "site_moments_without_4f_moments_μB": {"Ni": 1.65, "Mn": 2.73}, "list_of_orders": [{"order": "parallel spins", "energy_meV_per_magnetic_atom": 0}, {"order": "spins opposed in half of the Mn–Ni pairs at 3.84 Å, none at 3.86 Å and none of the Ni–Ni pairs at 5.41 Å", "energy_meV_per_magnetic_atom": 12.3}, {"order": "spins opposed in none of the Mn–Ni pairs at 3.84 Å, half at 3.86 Å and none of the Ni–Ni pairs at 5.41 Å", "energy_meV_per_magnetic_atom": 24}, {"order": "Mn opposed to Ni (spins opposed in all of the Mn–Ni pairs at 3.84 Å, all at 3.86 Å and none of the Ni–Ni pairs at 5.41 Å)", "energy_meV_per_magnetic_atom": 83}]}, "ground_state": {"method": "r²SCAN+U", "program": "our DFT code", "energy_above_hull_meV_per_atom": 0}, "notes_on_the_results": {"notes": ["By their coarse meshes of k-points, the list's energies can be several meV off.", "The pairs that O bridges at over 140° are Mn–O–Ni at 3.84 Å (154°) and 3.86 Å (154 to 155°).", "This is the lowest state found from 19 collinear starts. The list's distances and energies, per Ni or Mn atom, are from rougher runs with fewer k-points, on the structure relaxed from parallel spins. With the two compared states relaxed and with the full k-points, the best other state of short period (spins opposed in none of the Mn–Ni pairs at 3.84 Å, half at 3.86 Å and all of Ni–Ni at 5.41 Å) lies 26 meV per Ni or Mn atom higher. An order that turns over less often, as with two layers up and two down, lies closer to parallel spins, at +11.4 meV per Ni or Mn atom with the full k-points, but isn't counted as the best other state. At least one more order whose period is longer than the shortest in its direction lies closer too, and isn't counted either. The list leaves out further states, from +24 up."]}}